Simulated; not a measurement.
{"formula": "ZrAl3", "space_group": "I4/mmm", "property": "relaxed structure and ground state", "method": {"name": "MS2", "program": "VASP 6.6.1", "in_general": "The crystal is relaxed with density functional theory in VASP, a plane-wave PAW code, using MS2, a meta-GGA functional, with spin. DFT starts from a learned potential's guess (PET-MAD or PET-OMat) where that lies near the starting structure, and from the starting structure too where the guess goes far. A few collinear magnetic orders are tried wherever a moment survives, and the relaxation keeps the starting symmetry unless such an order lowers it. All this is at 0 K, for perfectly ordered crystals, without zero-point energy, spin–orbit coupling, a Hubbard U or long-range dispersion forces. VASP gives the energies, forces and stresses, and our own optimiser moves the atoms and the cell, with the stress corrected for the finite cutoff. In our tests, runs on one structure settled in states up to 0.17 eV per atom apart, and volumes were up to 8% too small."}, "values": {"volume_Å3_per_atom": 17.18, "density_g_per_cm3": 4.16, "formation_energy_eV_per_atom": -0.51, "band_gap_eV": 0.0, "magnetic_order": "none"}, "structure": {"cell": {"a": 3.994, "c": 17.232}, "sites": [["Zr", "4e", 0, 0, 0.1187], ["Al", "4c", 0, 0.5, 0], ["Al", "4d", 0, 0.5, 0.25], ["Al", "4e", 0, 0, 0.3748]], "relaxed_in": "MS2", "starting_structure": "a measured one from the Crystallography Open Database", "before_relaxation": {"space_group": "I4/mmm", "cell": {"a": 3.999, "c": 17.283}, "sites": [["Zr", "4e", 0, 0, 0.1189], ["Al", "4c", 0, 0.5, 0], ["Al", "4d", 0, 0.5, 0.25], ["Al", "4e", 0, 0, 0.375]]}}, "measured": ["Measured at an unlisted temperature: a = 3.999 Å and c = 17.283 Å (Ma et al., Acta Crystallographica B, 1992; COD 2100751). The relaxed volume is 0.5% smaller. In the measured cell, the relaxed fractional coordinates put every atom within 0.01 Å of its measured place."], "notes_on_the_results": {"notes": ["Relaxed ZrAl₃: space group I4/mmm, 8 atoms in the primitive cell, 17.18 Å³ per atom, 4.16 g/cm³", "Neighbours: Zr has 12 Al (4 at 2.83, 4 at 2.86 and 4 at 3.02 Å) [cuboctahedron]. Al1 has 8 Al (4 at 2.82 and 4 at 2.94 Å) and 4 Zr at 2.86 Å [cuboctahedron]. Al2 has 8 Al (4 at 2.82 and 4 at 2.94 Å) and 4 Zr at 3.02 Å [cuboctahedron]. Al3 has 4 Zr at 2.83 Å and 8 Al at 2.94 Å [cuboctahedron]. The shortest Zr–Zr distance is 3.99 Å.", "Formation energy: −0.510 eV per atom, from hcp Zr (space group P6_3/mmc) and fcc Al (space group Fm-3m).", "Magnetism: no moments survive from a start with parallel spins.", "Band gap (MS2): none, so it is a metal. Its electrons could fill whole bands, but these overlap the next by at least 1.94 eV. The density of states at the Fermi level, averaged over about 0.1 eV, is 0.24 per eV per atom."]}, "run_times": {"this_calculation": ["VASP, MS2 single point, 2 runs (8 atoms): 78 s (75 k-points, spin-polarised, light settings) and 80 s (400 k-points) on 4 vCPUs.", "The learned potential PET-OMat, finite-difference Hessian to precondition DFT's relaxation, 2 runs (8 atoms): 7 to 12 s each on 4 vCPUs (Intel Xeon).", "VASP, MS2 relaxation (8 atoms, 144 k-points, 4 steps): 4.0 min on 4 vCPUs (AMD EPYC).", "VASP, MS2 relaxation (8 atoms, 400 k-points, 3 steps): 2.1 min on 16 vCPUs (AMD EPYC).", "VASP, MS2 single point with band energies (8 atoms, 400 k-points, bands at 87 k-points): 3.2 min on 4 vCPUs (Intel Xeon).", "Together these used 74 vCPU-minutes."]}}